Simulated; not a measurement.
{"material": "amorphous Sb₃₄Ge₁₇Se₄₉", "family": "infrared chalcogenide glasses", "design": {"base": "Se", "second": "Sb", "second_percent": 34, "third": "Ge", "third_percent": 17, "fourth": null, "fourth_percent": 0}, "nominal_atomic_percent": {"Ge": 17.0, "Sb": 34.0, "Se": 49.0}, "method": "A learned potential (a NEP) cooled 6 melts of about 100 atoms (starting temperature 1200 K) at 0.7 K/ps, under 0.3 GPa, and another, PET-MAD, annealed them. r²SCAN+rVV10 then relaxed each glass's atoms and volume at 0 K. The melts were cooled under a load, which was chosen to bring six trial glasses near their measured densities. So fast a quench leaves more disorder than a real glass has, and the composition may really crystallise or unmix. VASP then calculated the cells in r²SCAN+rVV10 at one k-point, without spin. A cell counts as relaxed if no force is over 0.15 eV/Å. A learned potential proposes how the ions follow a strain or a field, and directions in which it slides are pinned. That can leave one cell's modulus a fifth too high. The moduli are Voigt's averages, an upper bound. Neighbours are counted within 0.4 Å of the sum of their covalent radii but not across four-membered rings, and their means are over the atoms. The mean bond length averages each kind of bond's median. The formation energy is from the elements' crystals and molecules, whose runs had their own cutoff and k-meshes, with no correction. The electrons' responses are plain r²SCAN's. The spectrum is of independent electrons on a finer mesh, with the empty bands raised by HSE06's shift. Tauc's line is fitted where α is 100,000 to 400,000 per cm. The index is at 1550 nm, from that spectrum alone. The index leaves out the defects' absorption, below the Tauc gap or under 0.25 eV in r²SCAN. A nearly gapless cell's index can be a fifth from the others'.", "check_against_measurements": {"summary": "Against measurements on chalcogenide films and glasses, this method's mean error, and its root-mean-square error in a change, were: density 3% low and 4% (32 cases, and 1 with no value); Young's modulus 14% low and 20% (32 cases); index 7% high and 11% (18 cases); dielectric constant κ 4% high and 24% (8 cases, and 2 with no value); Tauc gap 22% low and 29% (27 cases). Over amorphous materials of all sorts, they were 1% high and 2% for 50 bond lengths, and 1% high and 13% for 53 coordination numbers. Between like materials the Tauc gap did no better than predicting no change. There were too few cases to judge dielectric constant κ. No formation energy or thermal conductivity was compared.", "properties": {"density": {"bar": "met", "least_change_taken_as_resolved": "10%"}, "Young's modulus": {"bar": "missed, with an error in a change of 20%, against a bar of 13% and 44% for predicting no change", "least_change_taken_as_resolved": "22%"}, "refractive index": {"bar": "missed, with an error in a change of 11%, against a bar of 3.5% and 22% for predicting no change", "least_change_taken_as_resolved": "13%"}, "mean bond length": {"bar": "missed, with an error in a change of 2.7% among films, against a bar of 2% and 22% for predicting no change", "least_change_taken_as_resolved": "4%"}, "mean coordination number": {"bar": "missed, with an error in a change of 13% (15% among films), against a bar of 10% and 69% for predicting no change", "least_change_taken_as_resolved": "17%"}}, "failed": {"Tauc gap, between like materials": "an error in a change of 29%, against a bar of 9% and 24% for predicting no change"}}, "remarks": ["Tauc's line is fitted to the cells' mean r²SCAN spectrum of independent electrons, raised by that much, where α is 100,000 to 400,000 cm⁻¹."], "density_g_per_cm3": {"mean": 5.177, "standard_error": 0.01, "cells": 6}, "youngs_modulus_gpa": {"mean": 23.138, "standard_error": 0.697, "cells": 6}, "refractive_index": {"mean": 3.818, "standard_error": 0.085, "cells": 4}, "static_dielectric_constant": {"mean": 23.709, "standard_error": 1.778, "cells": 3}, "tauc_gap_ev": {"mean": 0.85, "standard_error": 0.049, "cells": 4}, "mean_coordination": {"mean": 2.757, "standard_error": 0.027, "cells": 6}, "mean_bond_length_angstrom": {"mean": 2.608, "standard_error": 0.006, "cells": 6}, "formation_energy_ev_per_atom": {"mean": -0.118, "standard_error": 0.002, "cells": 6}, "reuss_lower_bound_on_youngs_modulus_gpa": 21.26, "neighbours": {"Ge": {"Ge": {"number": 0.51, "median_distance_angstrom": 2.523}, "Sb": {"number": 0.5, "median_distance_angstrom": 2.712}, "Se": {"number": 2.676, "median_distance_angstrom": 2.416}}, "Sb": {"Ge": {"number": 0.25, "median_distance_angstrom": 2.712}, "Sb": {"number": 1.137, "median_distance_angstrom": 2.925}, "Se": {"number": 1.77, "median_distance_angstrom": 2.642}}, "Se": {"Ge": {"number": 0.929, "median_distance_angstrom": 2.416}, "Sb": {"number": 1.228, "median_distance_angstrom": 2.642}}}, "spectrum": {"note": "Near and below the gap it includes the defect states that so fast a quench leaves.", "photon_energy_ev": [0.3, 0.8, 1.3, 1.8, 2.3, 2.8, 3.3, 3.8], "epsilon_2": [0.0, 0.519, 4.046, 7.749, 10.853, 13.369, 14.106, 13.793]}, "notes_on_the_results": {"remarks": ["Cell 3 gave no response to a field. The electrons didn't reach self-consistency.", "HSE06's highest filled and lowest empty levels at Γ, which may be a defect's, lie 1.08, 0.90, 1.18, 0.86 eV apart in the cells. It puts the six levels on each side of the gap 0.34 eV further apart, on average, than r²SCAN does.", "The cells' own indices are 3.695, 4.045, 3.689, 3.833, and those cells' mean density is 5.182 g/cm³."]}, "run_times": ["melt and quench on a learned NEP in LAMMPS, and an anneal on PET-MAD-S 1.6, 6 runs (100 atoms): 995 to 1,332 s each on 4 vCPUs (AMD EPYC).", "r²SCAN+rVV10 relaxation in VASP, 6 runs (100 atoms): 365 to 1,662 s each on 16 vCPUs (AMD EPYC, Intel Xeon).", "r²SCAN response to a field in VASP, 3 runs (100 atoms): 1,494 to 2,938 s each on 16 vCPUs (AMD EPYC, Intel Xeon).", "r²SCAN+rVV10 force constants in VASP, 3 runs (100 atoms): 497 to 798 s each on 16 vCPUs (AMD EPYC, Intel Xeon).", "r²SCAN+rVV10 elastic constants in VASP, 6 runs (100 atoms): 607 to 1,235 s each on 16 vCPUs (AMD EPYC, Intel Xeon).", "HSE06 levels in VASP, 4 runs (100 atoms): 159 to 224 s each on 16 vCPUs (AMD EPYC, Intel Xeon).", "r²SCAN optical spectrum in VASP, 4 runs (100 atoms): 374 to 752 s each on 16 vCPUs (AMD EPYC, Intel Xeon).", "r²SCAN response to a field in VASP, with no result: 6,888 s on 16 vCPUs (Intel Xeon)."]}